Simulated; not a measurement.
{"material": "amorphous Pr₀.₆Ga₀.₄O₁.₅ on Si", "family": "amorphous insulators on silicon, germanium and other cubic channels", "design": {"channel": "Si", "host": "Pr", "guest": "Ga", "share": 0.4, "nitrogen": 0}, "what": "one cell of amorphous Pr₀.₆Ga₀.₄O₁.₅", "formula": "Ga16Pr24O60", "method": "Quenched from the melt with the learned potential PET-MAD, which also gave the vibrations, and relaxed with its cell in r²SCAN (our DFT code). The gap with vibrations is from one snapshot, so its difference from the gap at rest is noisy. A gap is at Γ. It passes over one filled level for every 20 anions, and up to as many empty ones that are spread over fewer than ten atoms. The optical permittivity is from r²SCAN in VASP.", "check_against_measurements": {"summary": "This method failed its check, against internal photoemission from one group on 12 channels and photoemission from seven groups on silicon. Between channels, a change in the insulator's conduction edge over the channel's valence edge was 0.68 eV off (root mean square), where 0.5 was allowed and predicting no change gives 0.70. A change of insulator was 0.69 eV off for electrons, against 0.64, and 0.87 for holes, against 0.92. Without silica, both were about twice as far off as predicting no change. Against internal photoemission, the conduction edges of insulators other than silica lay 0.5 eV too low on silicon, on average, and 0.5 eV too high on germanium. Barriers for holes were 0.7 eV too high on average, and Al₂O₃'s and HfO₂'s on silicon 0.9 to 2.3 eV too high. Nine of the alloy channels weren't compared, SiGe among them. The channel's gap, which the barrier for electrons subtracts, is unchecked, as are the density, the permittivity and the bonds.", "properties": {}}, "known_limit": "Where our DFT code holds a lanthanide's 4f shell in the core, it uses pslibrary's PAW files with an added f projector. That projector was set by agreement with VASP, so a repeat in VASP isn't wholly independent.", "caveats": ["The learned potential treated Pr as La. DFT has Pr with its 4f shell in the core, so the edges leave out any 4f levels.", "By our own rule, a cell is partly crystallised if its cations' strongest Bragg peak is over half a perfect crystal's. Glassy ones have 0.15 to 0.4 of it, and some lie between.", "The hybrid's gaps of these glasses can miss those of real films by about 2 eV either way. Silica's is 9.9 eV against a measured 8.9 (Afanas'ev and Stesmans, 2000)."], "quench_ps": 14.4, "partly_crystallised": false, "density_g_cm3": 5.993, "optical_permittivity_zz": 3.858, "gap_ev": {"r2scan": 3.667, "hse06": 4.673, "dielectric_dependent_pbe0": 5.489, "dielectric_dependent_pbe0_with_vibrations": 5.202}, "cations": {"Ga": {"anions_around": 4.062, "median_bond_angstrom": 1.844}, "Pr": {"anions_around": 7.083, "median_bond_angstrom": 2.479}}, "largest_force_left_ev_angstrom": 0.044, "structure_from_learned_potential": {"lattice_angstrom": [[11.569, 0.0, 0.0], [0.0, 11.569, 0.0], [0.0, 0.0, 11.569]], "sites_fractional": [["Pr", 0.644, 0.1613, 0.7498], ["Pr", 0.1419, 0.1157, 0.5167], ["O", 0.9527, 0.0675, 0.4216], ["Ga", 0.5081, 0.1333, 0.0967], ["Ga", 0.7424, 0.327, 0.2949], ["O", 0.0014, 0.6028, 0.1715], ["Pr", 0.2703, 0.9621, 0.2441], ["Ga", 0.0558, 0.1086, 0.0372], ["O", 0.9047, 0.82, 0.2898], ["O", 0.6527, 0.0534, 0.5603], ["Pr", 0.2023, 0.323, 0.7885], ["O", 0.6821, 0.8462, 0.7392], ["Pr", 0.9929, 0.6074, 0.805], ["Ga", 0.226, 0.345, 0.3901], ["O", 0.8655, 0.7641, 0.9281], ["O", 0.714, 0.1744, 0.3192], ["O", 0.2769, 0.8858, 0.8757], ["Pr", 0.775, 0.0767, 0.1306], ["O", 0.2446, 0.3339, 0.5515], ["O", 0.5676, 0.7948, 0.9388], ["Ga", 0.5941, 0.9488, 0.9277], ["Pr", 0.8208, 0.1831, 0.5092], ["Pr", 0.5401, 0.7576, 0.1481], ["O", 0.4388, 0.857, 0.2968], ["O", 0.4465, 0.2476, 0.7338], ["O", 0.1897, 0.2002, 0.3338], ["O", 0.2215, 0.4612, 0.094], ["O", 0.6663, 0.6956, 0.346], ["Pr", 0.2745, 0.2575, 0.1389], ["O", 0.6667, 0.5884, 0.8647], ["Pr", 0.3742, 0.9371, 0.6581], ["O", 0.1493, 0.9516, 0.6577], ["Ga", 0.4764, 0.4592, 0.2388], ["O", 0.1299, 0.92, 0.3824], ["Ga", 0.774, 0.643, 0.9712], ["Pr", 0.3291, 0.5703, 0.6668], ["Pr", 0.0103, 0.448, 0.5244], ["Pr", 0.9206, 0.2451, 0.8275], ["O", 0.917, 0.1977, 0.0311], ["Ga", 0.1662, 0.9815, 0.8164], ["O", 0.2514, 0.1161, 0.7844], ["O", 0.034, 0.0155, 0.8993], ["Pr", 0.2105, 0.6071, 0.2456], ["Pr", 0.8744, 0.9214, 0.7918], ["Ga", 0.5962, 0.7209, 0.8034], ["Pr", 0.9962, 0.786, 0.0901], ["O", 0.0339, 0.4111, 0.8309], ["O", 0.7306, 0.3266, 0.8322], ["O", 0.6476, 0.2929, 0.5921], ["O", 0.2615, 0.6553, 0.4261], ["O", 0.8392, 0.382, 0.4144], ["O", 0.1109, 0.7026, 0.9332], ["O", 0.8302, 0.5619, 0.6451], ["O", 0.9759, 0.9977, 0.1566], ["O", 0.3699, 0.3694, 0.32], ["O", 0.5206, 0.867, 0.5253], ["O", 0.1953, 0.0749, 0.1045], ["Pr", 0.5379, 0.0237, 0.3748], ["Ga", 0.3457, 0.5118, 0.0013], ["O", 0.7822, 0.8287, 0.5144], ["O", 0.1153, 0.447, 0.347], ["Pr", 0.6526, 0.4762, 0.6768], ["O", 0.4336, 0.6105, 0.2547], ["O", 0.7127, 0.6409, 0.115], ["O", 0.3659, 0.6691, 0.0186], ["O", 0.7359, 0.0202, 0.9202], ["Pr", 0.4636, 0.69, 0.4435], ["Pr", 0.6765, 0.4047, 0.0202], ["O", 0.0083, 0.2569, 0.6157], ["O", 0.8256, 0.3897, 0.1692], ["O", 0.8379, 0.1052, 0.7092], ["O", 0.6872, 0.9362, 0.2705], ["O", 0.5508, 0.9817, 0.0777], ["O", 0.9508, 0.6383, 0.4503], ["O", 0.6249, 0.4332, 0.28], ["O", 0.3198, 0.4732, 0.8495], ["O", 0.959, 0.7726, 0.6738], ["O", 0.1235, 0.5734, 0.6467], ["Ga", 0.8635, 0.6976, 0.5688], ["Pr", 0.0077, 0.4167, 0.067], ["O", 0.3596, 0.0748, 0.5077], ["O", 0.498, 0.0214, 0.8183], ["O", 0.4677, 0.4345, 0.0771], ["O", 0.1303, 0.2544, 0.9738], ["Ga", 0.3953, 0.1441, 0.8444], ["O", 0.8698, 0.5139, 0.9629], ["Ga", 0.9872, 0.958, 0.3154], ["Ga", 0.2486, 0.7683, 0.9781], ["Pr", 0.8256, 0.5729, 0.285], ["Ga", 0.7581, 0.8247, 0.3527], ["O", 0.6399, 0.2189, 0.0798], ["O", 0.4736, 0.4792, 0.5526], ["O", 0.4059, 0.1943, 0.9903], ["O", 0.3099, 0.7618, 0.6194], ["Ga", 0.6595, 0.8976, 0.5918], ["O", 0.5229, 0.6523, 0.6862], ["O", 0.4233, 0.1257, 0.2303], ["Pr", 0.1261, 0.7678, 0.536], ["Pr", 0.4514, 0.2862, 0.5254], ["O", 0.1977, 0.8027, 0.1338]]}, "structure_after_r2scan": {"lattice_angstrom": [[11.704, -0.16, -0.134], [-0.16, 11.547, 0.119], [-0.134, 0.119, 11.192]], "sites_fractional": [["Pr", 0.6419, 0.161, 0.7455], ["Pr", 0.1462, 0.1153, 0.5233], ["O", 0.9582, 0.0684, 0.4323], ["Ga", 0.5072, 0.1313, 0.0927], ["Ga", 0.7425, 0.3248, 0.2952], ["O", 0.0032, 0.6089, 0.1717], ["Pr", 0.276, 0.9681, 0.2628], ["Ga", 0.0553, 0.107, 0.0402], ["O", 0.9035, 0.8196, 0.2903], ["O", 0.6637, 0.0504, 0.5591], ["Pr", 0.1853, 0.3241, 0.7859], ["O", 0.6867, 0.8401, 0.7466], ["Pr", 0.9938, 0.6126, 0.8116], ["Ga", 0.2247, 0.3479, 0.3849], ["O", 0.8712, 0.7655, 0.9316], ["O", 0.7184, 0.1698, 0.3182], ["O", 0.2864, 0.8973, 0.8796], ["Pr", 0.7724, 0.0767, 0.1245], ["O", 0.2462, 0.3407, 0.5518], ["O", 0.5516, 0.7916, 0.9341], ["Ga", 0.5875, 0.9451, 0.9239], ["Pr", 0.8259, 0.1848, 0.5129], ["Pr", 0.541, 0.7574, 0.1488], ["O", 0.4409, 0.855, 0.2987], ["O", 0.4531, 0.248, 0.7224], ["O", 0.1903, 0.1999, 0.3332], ["O", 0.2224, 0.4576, 0.0949], ["O", 0.6666, 0.6902, 0.3492], ["Pr", 0.2778, 0.2535, 0.1354], ["O", 0.6614, 0.5853, 0.8673], ["Pr", 0.3711, 0.9342, 0.6582], ["O", 0.1542, 0.9461, 0.6565], ["Ga", 0.4768, 0.4593, 0.2382], ["O", 0.1267, 0.9192, 0.3892], ["Ga", 0.7775, 0.6428, 0.97], ["Pr", 0.3256, 0.5579, 0.6505], ["Pr", 0.0159, 0.4507, 0.5165], ["Pr", 0.9031, 0.2695, 0.8329], ["O", 0.918, 0.1968, 0.028], ["Ga", 0.1682, 0.9825, 0.8196], ["O", 0.2464, 0.122, 0.773], ["O", 0.038, 0.0001, 0.9062], ["Pr", 0.2185, 0.6116, 0.2379], ["Pr", 0.8747, 0.9265, 0.7925], ["Ga", 0.5911, 0.7151, 0.8018], ["Pr", 0.0047, 0.7979, 0.0925], ["O", 0.0355, 0.4204, 0.8544], ["O", 0.7159, 0.3335, 0.8291], ["O", 0.6479, 0.2894, 0.5783], ["O", 0.2621, 0.6429, 0.4329], ["O", 0.8405, 0.3826, 0.4178], ["O", 0.1139, 0.7153, 0.9347], ["O", 0.8285, 0.5617, 0.6521], ["O", 0.9697, 0.0018, 0.1585], ["O", 0.3686, 0.3651, 0.315], ["O", 0.5205, 0.8705, 0.5322], ["O", 0.1938, 0.0691, 0.1113], ["Pr", 0.5479, 0.0199, 0.3724], ["Ga", 0.3419, 0.512, 0.9965], ["O", 0.7811, 0.8279, 0.5174], ["O", 0.1126, 0.4436, 0.3339], ["Pr", 0.6508, 0.4743, 0.673], ["O", 0.4364, 0.6082, 0.2562], ["O", 0.7098, 0.6395, 0.1139], ["O", 0.359, 0.6685, 0.0275], ["O", 0.7308, 0.0145, 0.9194], ["Pr", 0.4695, 0.6902, 0.4475], ["Pr", 0.6693, 0.4121, 0.0248], ["O", 0.017, 0.2694, 0.6319], ["O", 0.8262, 0.3909, 0.1699], ["O", 0.8388, 0.1158, 0.7154], ["O", 0.687, 0.9295, 0.2623], ["O", 0.545, 0.979, 0.0766], ["O", 0.95, 0.6393, 0.4529], ["O", 0.6254, 0.4252, 0.2682], ["O", 0.317, 0.47, 0.8414], ["O", 0.9609, 0.7776, 0.6751], ["O", 0.1194, 0.5684, 0.6518], ["Ga", 0.8634, 0.6977, 0.5717], ["Pr", 0.0105, 0.419, 0.0762], ["O", 0.3543, 0.0666, 0.4954], ["O", 0.4951, 0.0248, 0.8108], ["O", 0.4655, 0.4365, 0.0717], ["O", 0.1304, 0.2493, 0.9785], ["Ga", 0.3927, 0.1481, 0.834], ["O", 0.8662, 0.5131, 0.9605], ["Ga", 0.9856, 0.9603, 0.3218], ["Ga", 0.2529, 0.7764, 0.9826], ["Pr", 0.8284, 0.5748, 0.2816], ["Ga", 0.7589, 0.821, 0.3507], ["O", 0.6383, 0.2169, 0.0692], ["O", 0.4771, 0.4795, 0.5364], ["O", 0.4014, 0.1921, 0.986], ["O", 0.3103, 0.754, 0.6283], ["Ga", 0.662, 0.8946, 0.5957], ["O", 0.5243, 0.6462, 0.6753], ["O", 0.4299, 0.1269, 0.2343], ["Pr", 0.1275, 0.7636, 0.5425], ["Pr", 0.4524, 0.2866, 0.5142], ["O", 0.2044, 0.8067, 0.1437]]}, "run_times": ["r²SCAN and HSE06 on the channel's crystal in our DFT code (8 atoms): 26 s on 16 vCPUs (Intel Xeon).", "melt, quench and vibrations of the glass with PET-MAD, 6 runs (100 atoms): 980 to 1,874 s each on 4 vCPUs (AMD EPYC, Intel Xeon).", "r²SCAN relaxation of the glass in our DFT code, 6 runs (100 atoms): 246 to 1,194 s each on 16 vCPUs (Intel Xeon).", "levels of the glass in our DFT code, once with HSE06 and twice with dielectric-dependent PBE0, 6 runs (100 atoms): 304 to 681 s each on 16 vCPUs (AMD EPYC, Intel Xeon).", "melt and quench of the insulator on the channel with PET-MAD, 10 runs (219 atoms): 520 to 1,505 s each on 16 vCPUs (AMD EPYC, Intel Xeon).", "r²SCAN relaxation of the stack in our DFT code, 10 runs (219 atoms): 236 to 519 s each on 16 vCPUs (Intel Xeon)."]}